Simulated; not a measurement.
{"formula": "La5SnSe4", "space_group": "I4/m", "property": "Bader charges", "method": {"name": "r²SCAN+rVV10, with Bader's analysis of the density", "program": "our DFT code", "known_error": "In our tests on over 100 crystals, our DFT code's and VASP's mean charges of an element differed by 0.01 e in the median, and by about 0.3 e at most, in perchlorates, where our DFT code's match a calculation with all the electrons."}, "notes": ["Sites are numbered by element in the order of the structure's list, and are given only where an element's atoms differ by 0.05 e or more.", "A Bader charge is not an oxidation state: in a salt it's usually smaller, and in an alloy it also counts how the atoms share the space.", "Our own script averages the atoms' charges, and gives any maximum of the density on a bond between two like atoms of a non-metal or metalloid to those atoms.", "Electrons between the atoms, as in an electride, count as an atom's unless the density has a maximum there.", "The values leave out spin–orbit coupling."], "values": {"mean_charges_e": {"La": 1.55, "Sn": -1.8, "Se": -1.49}, "charges_of_unlike_sites_e": {"La1": 1.51, "La2": 1.56}, "mean_basin_volumes_Å3": {"La": 23.9, "Sn": 41.7, "Se": 33.8}}, "structure": {"cell": {"a": 9.788, "c": 6.189}, "sites": [["La", "2a", 0, 0, 0], ["La", "8h", 0.195, 0.3982, 0], ["Sn", "2b", 0, 0, 0.5], ["Se", "8h", 0.1029, 0.6995, 0]], "relaxed_in": "r²SCAN+rVV10", "starting_structure": "a calculated one from the Alexandria database"}, "ground_state": {"method": "r²SCAN+rVV10", "program": "our DFT code", "energy_above_hull_meV_per_atom": 2, "magnetic_order": "none"}, "repeats": [{"of": "Bader's analysis", "report": ["The program critic2 divided VASP's r²SCAN+rVV10 density of our DFT code's structure among the atoms by Bader's method.", "Bader charges, in e, as each element's mean: La +1.54, Sn −1.78 and Se −1.48.", "Where an element's atoms differ, their charges by site are: La1 +1.49 and La2 +1.55."]}], "run_times": {"this_property": ["Our DFT code, r²SCAN+rVV10 single point with Bader charges (10 atoms, 320 k-points): 19 s on 16 vCPUs (AMD EPYC)."]}}